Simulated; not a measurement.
{"formula": "Sr2Ag2Zn3", "space_group": "C2/m", "property": "plasma frequency and Fermi velocity", "method": {"name": "r²SCAN", "program": "The DFT code and BoltzTraP2 26.3.1", "known_error": "In our tests on 28 metals, its plasma frequencies missed the measured ones by 13% in the median and were mostly too high, most of all in the magnets Fe and FeSn, at 1.7 and 2.6 times the measured."}, "notes": ["BoltzTraP2 interpolated the bands from 2496 irreducible k-points. The sums over the Fermi surface are at 300 K, without spin–orbit coupling. The plasma frequency is Drude's, unscreened. All electrons are taken to have one mean free path λ, which isn't calculated. Correlations that make electrons heavier are left out."], "values": {"plasma_frequency_eV": 4.57, "rms_fermi_velocity_1e5_m_per_s": 6.12, "resistivity_times_mean_free_path_1e-16_ohm_m2": 15.8, "lowest_plasma_frequency_eV": 2.88, "highest_plasma_frequency_eV": 5.33, "resistivity_times_mean_free_path_along_best_axis_1e-16_ohm_m2": 11.7, "resistivity_times_mean_free_path_along_worst_axis_1e-16_ohm_m2": 33.0}, "structure": {"cell": {"a": 11.286, "b": 4.562, "c": 6.996, "beta": 105.99}, "sites": [["Sr", "4i", 0.3215, 0, 0.2767], ["Ag", "4i", 0.4087, 0, 0.8073], ["Zn", "2a", 0, 0, 0], ["Zn", "4i", 0.052, 0, 0.3679]], "relaxed_in": "r²SCAN", "starting_structure": "a calculated one from the Alexandria database"}, "ground_state": {"method": "r²SCAN", "program": "dft", "energy_above_hull_meV_per_atom": 38, "magnetic_order": "none"}, "notes_on_the_results": {"notes": ["The plasma frequency is 5.33 eV at 7° from c, 5.09 along b and 2.88 at 7° from the normal to the bc plane, with a root mean square of 4.57. On their own k-mesh, these sums have 0.53 states per eV and atom at the Fermi level.", "The resistivity times λ is 11.7 × 10⁻¹⁶ Ω m² at 7° from c, 13.6 along b and 33.0 at 7° from the normal to the bc plane, with a harmonic mean of 15.8."]}, "run_times": {"this_property": ["r²SCAN single point with band energies, 8 runs (7 atoms, 288 k-points): from 12 s (bands at 137 k-points) to 22 s (bands at 1,248 k-points) on 16 vCPUs (AMD EPYC), summing to 2.3 min.", "BoltzTraP2, band interpolation and Boltzmann transport, 4 runs (7 atoms, 4 bands): from 9 s (137 irreducible k-points) to 50 s (2,496 irreducible k-points) on 4 vCPUs (AMD EPYC), summing to 83 s.", "Together these used 43 vCPU-minutes."]}}